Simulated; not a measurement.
{"formula": "InAs", "space_group": "F-43m", "property": "a dopant's or impurity's charge states, levels and formation energy", "of": {"defect": "Ta on In's site"}, "series": ["Guests on In's site in InAs (F-43m)", "Ta on In's site in different crystals"], "results": {"r²SCAN+rVV10": {"method": {"name": "r²SCAN+rVV10 supercell at one k-point, searched from several starting structures in PBEsol, corrected for its size, and set against HSE06's band edges, with the energies of the states that are stable or nearly so from a larger supercell of 128 atoms at four k-points", "program": "VASP 6.6.1 for the supercells and the alignment of the band edges, and our DFT code for the host's permittivities, gap in HSE06 and competing phases, with our own scripts for the search, the relaxations and the size correction", "known_error": "As it's run here, against 33 measured levels of 4d and 5d metals on a site (21 in Si or Ge), this method was 0.18 eV off on average, or 14% of the gap (35% at worst), and mostly too high, where guessing mid-gap is 26% off. Any that it didn't find in the gap (5) count as at its edge. That passed our mark. For impurities of all sorts it missed our pass mark in Ge, since it lacked over a fifth of the levels and it often mistook the change from one guest to another: 29 levels were 24% of the gap off on average, and mostly too high. The tests of the method as it's run here weren't blind: the calculation, and our rules for which values count, were refined after results on those cases had been seen, though nothing was fitted to them. Formation energies were checked only for 8 interstitial 3d metals in Si, and were 0.43 eV (16%) from measured ones on average, and mostly too low.", "formation_energies": "They are VASP's, all raised by 0.02 eV, which is our DFT code's difference from it on single points at a charge of +2, each with its own elements. That is because VASP's PAW files here are lighter."}, "values": {"host_band_gap_in_HSE06_eV": 0.43, "stable_charges": [2, 1, 0], "further_charges_may_be_stable": true, "transition_levels": [{"charges": "+2/+1", "above_valence_band_eV": 0.38, "below_conduction_band_eV": 0.05}, {"charges": "+1/0", "above_valence_band_eV": null, "below_conduction_band_eV": null}], "formation_energy_with_fermi_level_at_valence_band_top_eV": {"+2": 1.55, "+1": 1.93, "0": null}, "formation_energy_with_fermi_level_in_mid_gap_eV": 1.98, "growth_for_these_energies": {"favours_the_defect": "most", "chemical_potentials_from_elements_at_0_K_eV": {"Ta": -0.95, "In": -0.35}, "in_equilibrium_with": ["solid TaAs from the Materials Project"]}, "unpaired_electrons": {"+2": 0, "+1": 1}}, "bader_charges": {"method": "Bader's partition of r²SCAN+rVV10's density in our DFT code, on VASP's structures and spins, in units of e. They are usually much smaller than formal charges.", "by_the_cell's_charge": {"+2": {"guest": 1.58, "atom_that_it_replaces": 0.84, "nearest_neighbours": [{"element": "As", "count": 4, "mean_charge": -0.93, "in_the_perfect_crystal": -0.84}]}, "+1": {"guest": 1.46, "atom_that_it_replaces": 0.84, "nearest_neighbours": [{"element": "As", "count": 4, "mean_charge": -0.94, "in_the_perfect_crystal": -0.84}]}}}, "second_code": {"method": "Our DFT code repeated the stable states in r²SCAN+rVV10 as single points on VASP's structures and spins, with its own PAW files and its own energies of the elements. It then searched each for a lower electronic state, with the spin free and the atoms held. The structures, the band edges, any change in a larger supercell and any hydrogen-like estimate are taken from the first calculation, so those aren't checked.", "levels_above_valence_band": {"(+2/+1)": {"VASP_eV": 0.38, "dft_eV": 0.39, "difference_as_percent_of_the_gap": 0.9}}, "formation_energy_from_the_elements_in_mid_gap": {"VASP_eV": 1.36, "dft_eV": 1.38, "difference_as_percent": 1.5}, "search_by_charge": {"+2": "It found no state more than 0.05 eV lower.", "+1": "It found no state more than 0.05 eV lower."}}}, "HSE06": {"method": {"name": "HSE06 supercell at one k-point, with the atoms relaxed from where r²SCAN+rVV10 left them after a search in PBEsol, and corrected for its size, with r²SCAN+rVV10's changes of energy in a larger supercell of 128 atoms at four k-points", "program": "Our DFT code, after the semilocal runs in VASP 6.6.1, with our own scripts for the search, the relaxations and the size correction", "known_error": "As it's run here, against 33 measured levels of 4d and 5d metals on a site (21 in Si or Ge), this method was 0.12 eV off on average, or 10% of the gap (32% at worst), and mostly too high, where guessing mid-gap is 26% off. Any that it didn't find in the gap (6) count as at its edge. That passed our mark. For impurities of all sorts it missed our pass mark in Ge, since it lacked over a fifth of the levels and it often mistook the change from one guest to another: 30 levels were 24% of the gap off on average, and mostly too high. The tests of the method as it's run here weren't blind: the calculation, and our rules for which values count, were refined after results on those cases had been seen, though nothing was fitted to them."}, "values": {"host_band_gap_eV": 0.43, "stable_charges": [2, 1, 0], "further_charges_may_be_stable": true, "transition_levels": [{"charges": "+2/+1", "above_valence_band_eV": 0.32, "below_conduction_band_eV": 0.1}, {"charges": "+1/0", "above_valence_band_eV": null, "below_conduction_band_eV": null}]}, "second_code": {"method": "For a random sample, VASP repeated this study in HSE06 with its own PAW files, from the same structures of r²SCAN's, which it relaxed. It shares the host's gap, the step from the supercell's k-point to the valence-band top, the permittivity and r²SCAN's changes in a larger supercell. It tried only the spins that r²SCAN had, and made no search for a lower state.", "levels_above_valence_band": {"(+2/+1)": {"dft_eV": 0.32, "VASP_eV": 0.33, "difference_as_percent_of_the_gap": 2.3}}, "formation_energy_from_the_elements_in_mid_gap": {"dft_eV": 1.37, "VASP_eV": 1.37, "difference_as_percent": 0.1}}}, "DD-RSH-CAM": {"method": {"name": "DD-RSH-CAM supercell at one k-point, with the atoms relaxed from where r²SCAN+rVV10 left them after a search in PBEsol, and corrected for its size, with r²SCAN+rVV10's changes of energy in a larger supercell of 128 atoms at four k-points", "program": "Our DFT code, after the semilocal runs in VASP 6.6.1, with our own scripts for the search, the relaxations and the size correction", "known_error": "As it's run here, against 31 measured levels of 4d and 5d metals on a site (21 in Si or Ge), this method was 0.17 eV off on average, or 13% of the gap (32% at worst), and mostly too high, where guessing mid-gap is 25% off. Any that it didn't find in the gap (6) count as at its edge. That passed our mark. It gave no value for 2 more. For impurities of all sorts it missed our pass mark in Ge, since it lacked over a fifth of the levels and it often mistook the change from one guest to another: 30 levels were 23% of the gap off on average, and mostly too high. The tests of the method as it's run here weren't blind: the calculation, and our rules for which values count, were refined after results on those cases had been seen, though nothing was fitted to them."}, "values": {"host_band_gap_eV": 0.53, "stable_charges": [2, 1, 0], "further_charges_may_be_stable": true, "transition_levels": [{"charges": "+2/+1", "above_valence_band_eV": 0.33, "below_conduction_band_eV": 0.2}, {"charges": "+1/0", "above_valence_band_eV": null, "below_conduction_band_eV": null}]}, "second_code": {"method": "For a random sample, VASP repeated this study in DD-RSH-CAM with its own PAW files, from the same structures of r²SCAN's, which it relaxed. It shares the host's gap, the step from the supercell's k-point to the valence-band top, the permittivity and r²SCAN's changes in a larger supercell. It tried only the spins that r²SCAN had, and made no search for a lower state.", "levels_above_valence_band": {"(+2/+1)": {"dft_eV": 0.33, "VASP_eV": 0.35, "difference_as_percent_of_the_gap": 3.6}}}}}, "formation_energy_from_the_elements_in_mid_gap": {"about": "The guest comes from its element at 0 K, and any atom that it replaces returns to its own, so no compound limits their chemical potentials. The Fermi level is in the middle of HSE06's gap, and each method has its own lowest charge there. The elements have r²SCAN's structures and magnetic orders in each method, but for weak moments and moves worth under 0.05 eV, and any change that r²SCAN found in a larger supercell is added in each. Unless it's noted otherwise, the r²SCAN and rev-vdW-DF2 values are VASP's, shifted by our DFT code's difference from it on single points in r²SCAN. The HSE06 value comes from the same code and supercells as its levels, with no dispersion forces. The rev-vdW-DF2 value comes from single points in VASP on r²SCAN's structures and spins, at each charge within 0.5 eV of the lowest in r²SCAN. HSE06's and rev-vdW-DF2's formation energies haven't been checked against measurements. HSE06's value rests on elemental Ta, and a hybrid is poorly suited to a metal with partly filled d bands.", "r²SCAN+rVV10": {"program": "VASP, shifted towards our DFT code", "charge": 2, "energy_eV": 1.38}, "HSE06": {"program": "our DFT code", "charge": 2, "energy_eV": 1.37, "by_charge_with_fermi_level_at_valence_band_top_eV": {"+2": 0.94, "+1": 1.27}}, "rev-vdW-DF2": {"program": "VASP, shifted towards our DFT code", "charge": 2, "energy_eV": 1.2}, "agreement": {"on_the_sign": "they agree", "spread_eV": 0.18, "spread_as_percent_of_the_mean_size": 14}}, "explaining_quantities": {"about": "These are for the first supercell, and the charges that came out stable, except those whose energy is only an estimate. Each functional relaxes from the last one's structure, and stops once it's predicted to gain under 8 meV more (16 in r²SCAN, after its first step), so distances may be a few hundredths of an Å off its own minimum, or still the last one's. One k-point can split bonds that should be equal, by as much as 6% for a soft centre in a narrow gap, and so a splitting of that size doesn't show a real distortion. A guest's move off its site may be false too. Orbitals are Kohn–Sham ones at the supercell's one k-point, which misses the band edges, and count from that functional's own valence-band top with no correction for the cell's charge, so they aren't transition levels. The nearest atoms needn't all be bonded.", "host_band_edges_on_r²SCAN+rVV10's_structure_with_the_mean_potentials_aligned": {"r²SCAN+rVV10": {"valence_band_top_eV": 0.0, "conduction_band_bottom_eV": 0.13}, "HSE06": {"valence_band_top_eV": -0.16, "conduction_band_bottom_eV": 0.26}}, "host_static_permittivity_in_HSE06_principal_values": [14.7, 14.7, 14.7], "r²SCAN+rVV10": {"moments_and_shares": "within VASP's atomic spheres", "nearest_atoms_of_the_replaced_atom_Å": {"As": [2.63, 2.63, 2.64, 2.64]}, "by_charge": {"+2": {"no_atom_moved_in_this_functional": true, "nearest_atoms_Å": {"As": [2.47, 2.48, 2.5, 2.5]}, "guest_off_its_site_Å": 0.07, "largest_move_of_a_host_atom_Å": 0.22, "the_cell's_moment_μB": 0, "highest_filled_orbital": {"eV": -0.25, "percent_on_the_guest": 3}, "lowest_empty_orbital": {"eV": 0.62, "percent_on_the_guest": 60}}, "+1": {"nearest_atoms_Å": {"As": [2.52, 2.52, 2.53, 2.53]}, "guest_off_its_site_Å": 0.05, "largest_move_of_a_host_atom_Å": 0.15, "the_cell's_moment_μB": 1, "moment_on_the_guest_μB": 0.62, "highest_filled_orbital": {"eV": 0.33, "percent_on_the_guest": 61}, "lowest_empty_orbital": {"eV": 0.7, "percent_on_the_guest": 63}}}}, "HSE06": {"moments_and_shares": "Hirshfeld's and Voronoi's, in our DFT code", "nearest_atoms_of_the_replaced_atom_Å": {"As": [2.63, 2.63, 2.64, 2.64]}, "by_charge": {"+2": {"nearest_atoms_Å": {"As": [2.49, 2.5, 2.52, 2.52]}, "guest_off_its_site_Å": 0.06, "largest_move_of_a_host_atom_Å": 0.19, "the_cell's_moment_μB": 0, "highest_filled_orbital": {"eV": -0.32, "percent_on_the_guest": 2}, "lowest_empty_orbital": {"eV": 1.0, "percent_on_the_guest": 47}}, "+1": {"no_atom_moved_in_this_functional": true, "nearest_atoms_Å": {"As": [2.52, 2.52, 2.53, 2.53]}, "guest_off_its_site_Å": 0.05, "largest_move_of_a_host_atom_Å": 0.15, "the_cell's_moment_μB": 1, "moment_on_the_guest_μB": 0.75, "highest_filled_orbital": {"eV": 0.18, "percent_on_the_guest": 45}, "lowest_empty_orbital": {"eV": 1.13, "percent_on_the_guest": 48}}}}, "DD-RSH-CAM": {"moments_and_shares": "Hirshfeld's and Voronoi's, in our DFT code", "nearest_atoms_of_the_replaced_atom_Å": {"As": [2.63, 2.63, 2.64, 2.64]}, "by_charge": {"+2": {"nearest_atoms_Å": {"As": [2.49, 2.49, 2.51, 2.51]}, "guest_off_its_site_Å": 0.07, "largest_move_of_a_host_atom_Å": 0.19, "the_cell's_moment_μB": 0, "highest_filled_orbital": {"eV": -0.3, "percent_on_the_guest": 2}, "lowest_empty_orbital": {"eV": 1.04, "percent_on_the_guest": 46}}, "+1": {"no_atom_moved_in_this_functional": true, "nearest_atoms_Å": {"As": [2.52, 2.52, 2.53, 2.53]}, "guest_off_its_site_Å": 0.05, "largest_move_of_a_host_atom_Å": 0.15, "the_cell's_moment_μB": 1, "moment_on_the_guest_μB": 0.76, "highest_filled_orbital": {"eV": 0.15, "percent_on_the_guest": 45}, "lowest_empty_orbital": {"eV": 1.14, "percent_on_the_guest": 47}}}}}, "structure": {"host": {"relaxed_in": "r²SCAN+rVV10", "relaxed_by": "our DFT code", "cell": {"a": 6.082}, "sites": [["In", "4a", 0, 0, 0], ["As", "4c", 0.25, 0.25, 0.25]], "starting_structure": "a measured one from the Crystallography Open Database"}, "defect_in_r²SCAN+rVV10": {"supercell_vectors_Å": [[9.123, 0.0, -9.123], [0.0, 9.123, -9.123], [9.123, 9.123, 0.0]], "the_16_nearest_atoms_from_the_guest_by_charge_Å": {"+2": [["As", 1.4, 1.48, 1.39], ["As", -1.4, 1.5, -1.39], ["As", -1.47, -1.39, 1.48], ["As", 1.49, -1.38, -1.46], ["In", -0.02, -2.98, -3.05], ["In", -3.05, -2.98, -0.03], ["In", 0.05, -2.98, 3.07], ["In", 3.07, -2.98, 0.05], ["In", -3.04, 0.06, -3.04], ["In", 3.06, 0.06, 3.06], ["In", -3.05, 0.13, 3.07], ["In", 3.07, 0.13, -3.05], ["In", 0.05, 3.13, -3.04], ["In", -3.05, 3.13, 0.06], ["In", -0.04, 3.13, 3.06], ["In", 3.06, 3.14, -0.04]], "+1": [["As", 1.45, 1.48, 1.44], ["As", -1.44, 1.49, -1.44], ["As", -1.49, -1.42, 1.47], ["As", 1.51, -1.42, -1.45], ["In", -0.01, -2.99, -3.04], ["In", 0.03, -2.99, 3.06], ["In", -3.06, -3.0, -0.02], ["In", 3.07, -3.0, 0.03], ["In", -3.04, 0.08, 3.05], ["In", -3.05, 0.04, -3.05], ["In", 3.06, 0.08, -3.04], ["In", 3.06, 0.04, 3.06], ["In", -3.03, 3.09, 0.03], ["In", 3.04, 3.09, -0.02], ["In", 0.04, 3.1, -3.04], ["In", -0.02, 3.11, 3.05]]}}}, "notes": {"on all the methods": ["Charges from +2 to −4 were calculated, in a supercell of 54 atoms whose images lie 12.9 Å apart. There, at one mean-value k-point, away from Γ, VASP relaxed 40 defect structures with PBEsol, and then, with r²SCAN+rVV10, the best at each charge that the defect held. A relaxation stops, often at its first step in the second functional, once it is predicted to gain under 4 meV more in the first or 8 meV in the second (16 after its first step), and that gain is counted. One that runs out of steps may have up to 50 meV left. The size correction (after Kumagai and Oba) uses a static permittivity of 14.7, from our DFT code's perturbation theory with HSE06. Of the structures in PBEsol, 12 began from random distortions, at charges of +2, +1 and 0. Where PBEsol left other forms near the best there, the lowest few were relaxed in r²SCAN+rVV10 too. That stage found no clearly lower state that is counted.", "Only the nearest neighbours are listed, so longer bonds may be left out.", "Every value leaves out spin–orbit coupling, which in r²SCAN+rVV10 narrows the host's gap by 0.11 eV (80%). It is strong in the 5d shell of Ta, so any level or spin that involves that shell is less sure.", "The host was relaxed with its symmetry kept. On a coarser k-mesh that both codes took, VASP's gap with the supercell's PAW files differs from our DFT code's in HSE06 by −0.006 eV (−1.5%), and in DD-RSH-CAM by −0.042 eV (−7.8%). The conduction-band bottom is set by our DFT code's gap, so depths below it from VASP's cells would change by as much against VASP's own.", "DD-RSH-CAM's share of exact exchange comes from the electronic permittivity in HSE06, since r²SCAN nearly closes the gap, and wasn't made self-consistent. Fitted to the screening in the random-phase approximation on r²SCAN's bands, its inverse range is 1.17 Å⁻¹.", "Spin–orbit coupling closes the host's gap in r²SCAN, or nearly does, and may invert its bands, so that gap's change may understate how far the edges move.", "The search can still miss a lower structure. In 91 settled defects of a random sample, twelve further random starting structures at each charge that they held lowered the least energy at some Fermi level by over 0.1 eV in 11, in r²SCAN's first supercell. The median of those falls was 0.4 eV (17% of the gap), and the largest 1.9 eV. Counting unstable charges too, 27 of 424 states fell by over 0.1 eV. This record's values include no such further random structures.", "To scale any error here, 0.1 eV is 23% of this crystal's gap in HSE06. The tests and other runs of ours that the methods' notes cite mostly used earlier builds of the programs."], "on r²SCAN+rVV10": ["Aligned by the mean electrostatic potential, HSE06's valence-band top lies 0.16 eV below r²SCAN+rVV10's, and its conduction-band bottom 0.14 eV above r²SCAN+rVV10's, whose gap is 0.13 eV with the supercell's settings. Unless it is said below, a deep level stays put while those edges move, so its depth changes by that edge's shift.", "With r²SCAN+rVV10, VASP also relaxed the states that are stable or nearly so in a larger supercell, of 128 atoms whose images lie 17.2 Å apart, and corrected them likewise. That changed their energies by −0.02 eV at +2, +0.02 eV at +1 and +0.03 eV at 0. In that cell they and the perfect crystal were last relaxed with four k-points in place of one, which by itself changed their energies by up to 0.02 eV. The results include those changes, while the structures are the first cell's. Any other charge takes the change of the nearest one that was repeated. Counting from the valence-band top, the first cell alone gave (+2/+1) at 0.34 eV; (+1/0) not settled.", "The level (+1/0) isn't given: a further electron may well be held like the one before it, but this method can't show how deeply. It isn't known whether the defect can turn negative.", "At a charge of +2, it has 4 As at 2.47 to 2.50 Å, where In had 4 As at 2.63 Å. At a charge of +1, with one unpaired electron and 75% of the atoms' spin on one Ta, it has 4 As at 2.53 Å, where In had 4 As at 2.63 Å.", "Where Ta has a partly filled d or f shell, its levels are less sure, since r²SCAN misplaces such a shell.", "These further numbers aren't settled. By r²SCAN+rVV10's own states, at +2, +1, 0, −1, −2, −3 and −4, (+1/0) lies 0.23 eV inside the conduction band.", "These numbers aren't settled, and are only for information. With the Fermi level at the valence-band top, the formation energy came out at 2.35 eV or less at a charge of 0. A bound isn't a run's energy, but that of the next charge with a weakly bound carrier added.", "With the Fermi level at the valence-band top, the formation energy is 4.20 eV at a charge of −1, 6.09 eV at −2, 8.15 eV at −3 and 10.33 eV at −4. By these runs those charges are never stable, and in a larger cell the defect may not keep them.", "The chemical potentials rest on energies at 0 K in r²SCAN+rVV10, by our DFT code, of the elements, the host and any competing phases, each relaxed within its symmetry and searched for lower magnetic states in small cells. Those phases were picked from lists of known and predicted crystals by earlier calculations and learned potentials' estimates, so one may have been missed. Unmeasured cells that seem to be only the host with a little of the guest weren't counted.", "The formation energy depends only on the difference between the two chemical potentials, and other pairs may give the same."], "on HSE06": ["Our DFT code then relaxed the perfect cell and eight of the defect's structures in HSE06, on the same lattice but without dispersion forces. The perfect cell's atoms hardly moved. The valence-band top is the perfect cell's highest level, moved by HSE06's step from its k-point to the true top, and the gap of 0.4 eV is HSE06's by our DFT code.", "At each structure's end our DFT code searched for a lower electronic state, with the net spin free. The atoms were held in that search, so it can miss a state that is lower only once they have moved. For the states that count it found none more than 0.03 eV lower.", "With r²SCAN+rVV10, VASP also relaxed the states that are stable or nearly so in a larger supercell, of 128 atoms whose images lie 17.2 Å apart, and corrected them likewise. That changed their energies by −0.02 eV at +2, +0.02 eV at +1 and +0.03 eV at 0. In that cell they and the perfect crystal were last relaxed with four k-points in place of one, which by itself changed their energies by up to 0.02 eV. HSE06 wasn't run in that cell, and its energies at those charges are given the same changes. Any other charge takes the change of the nearest one that was repeated.", "As the Fermi level rises through the gap, the defect's charge goes from +2 to +1, then 0. (+2/+1) lies 0.32 eV above the valence-band top and 0.10 eV below the conduction-band bottom. (+1/0) isn't settled: at a charge of 0, a further electron may well be held like the one before it, but this method can't show by how much. It isn't known whether the defect can turn negative.", "Counting from the valence-band top, the study from r²SCAN+rVV10's energies, in the same gap, has (+2/+1) at 0.38 eV; (+1/0) not settled.", "At a charge of +2, it has 4 As at 2.49 to 2.52 Å, where In had 4 As at 2.63 Å. At a charge of +1, with one unpaired electron and 74% of the atoms' spin on one Ta, it has 4 As at 2.53 Å, where In had 4 As at 2.63 Å.", "The defect's own relaxation in HSE06 gained 0.01 eV at +2, 0.00 eV at +1, 0.00 eV at 0, 0.01 eV at −1, 0.00 eV at −2, 0.00 eV at −3 and 0.01 eV at −4.", "Where Ta has a partly filled d or f shell, its levels are less sure, since its starting structures and spins come from semilocal functionals, and a hybrid too can misplace such a shell.", "These further numbers aren't settled. By HSE06's own states, at +2, +1, 0, −1, −2, −3 and −4, (+1/0) lies 0.23 eV inside the conduction band."], "on DD-RSH-CAM": ["Our DFT code then relaxed the perfect cell and eight of the defect's structures in DD-RSH-CAM, on the same lattice but without dispersion forces. The perfect cell's atoms hardly moved. The valence-band top is the perfect cell's highest level, moved by DD-RSH-CAM's step from its k-point to the true top, and the gap of 0.5 eV is DD-RSH-CAM's by our DFT code. DD-RSH-CAM's share of exact exchange falls from 100% at short range to 8% at long range, which is the inverse of the crystal's electronic permittivity, and is half way between at 0.4 Å.", "At each structure's end our DFT code searched for a lower electronic state, with the net spin free. The atoms were held in that search, so it can miss a state that is lower only once they have moved. For the states that count it found none more than 0.03 eV lower.", "With r²SCAN+rVV10, VASP also relaxed the states that are stable or nearly so in a larger supercell, of 128 atoms whose images lie 17.2 Å apart, and corrected them likewise. That changed their energies by −0.02 eV at +2, +0.02 eV at +1 and +0.03 eV at 0. In that cell they and the perfect crystal were last relaxed with four k-points in place of one, which by itself changed their energies by up to 0.02 eV. DD-RSH-CAM wasn't run in that cell, and its energies at those charges are given the same changes. Any other charge takes the change of the nearest one that was repeated.", "As the Fermi level rises through the gap, the defect's charge goes from +2 to +1, then 0. (+2/+1) lies 0.33 eV above the valence-band top and 0.20 eV below the conduction-band bottom. (+1/0) isn't settled: at a charge of 0, a further electron may well be held like the one before it, but this method can't show by how much. It isn't known whether the defect can turn negative.", "Counting from the valence-band top, the study from r²SCAN+rVV10's energies, in HSE06's gap of 0.4 eV, has (+2/+1) at 0.38 eV; (+1/0) not settled. That puts (+2/+1) 0.05 eV below HSE06's conduction-band bottom.", "At a charge of +2, it has 4 As at 2.49 to 2.51 Å, where In had 4 As at 2.63 Å. At a charge of +1, with one unpaired electron and 75% of the atoms' spin on one Ta, it has 4 As at 2.53 Å, where In had 4 As at 2.63 Å.", "The defect's own relaxation in DD-RSH-CAM gained 0.01 eV at +2, 0.00 eV at +1, 0.00 eV at 0, 0.01 eV at −1, 0.00 eV at −2, 0.01 eV at −3 and 0.01 eV at −4.", "At a charge of +1 the defect can capture a hole from the valence-band top, which frees 0.33 eV. The atoms then move, by 1.5 amu^½ Å in mass-weighted distance, and give 0.15 eV to phonons, so the emission peaks at 0.18 eV. Of that relaxation, 0.06 eV is the correction for the cell's size, mostly for the ions' polarisation beyond it. The motion and its forces are only those within the cell. By the forces that set off that motion, the phonons' mean energy is 25 meV, and so the Huang–Rhys factor is 5.9. That makes the band 0.14 eV wide at half its height in the cold, and 0.21 eV at 300 K. The two states' parabolas cross 0.06 eV up, which is the classical barrier to capture without light. Any error in DD-RSH-CAM's gap passes into these energies. Stiff modes rule the phonons' mean energy, so the Huang–Rhys factor is a lower bound. This isn't the light of a transition within Ta's own d or f shells, which wasn't calculated. By these energies so much of what the capture frees goes to phonons that it would hardly give light, so its peak and width are only for information. This hybrid's light, as it's calculated here, wasn't checked against measurement.", "Where Ta has a partly filled d or f shell, its levels are less sure, since its starting structures and spins come from semilocal functionals, and a hybrid too can misplace such a shell.", "These further numbers aren't settled. Another state at a charge of −4 isn't counted, since a carrier is held only weakly or loosely, and a distortion that wasn't calculated might trap it. If it is counted, then by DD-RSH-CAM's own states, at +2, +1, 0, −1, −2, −3 and −4, (+1/0) lies 0.11 eV inside the conduction band, and the uncounted state at a charge of −4 misses being stable by 6.13 eV. The energy of so spread an electron depends on the cell. At its one k-point, the perfect crystal's lowest empty level lies 1.49 eV above the conduction-band bottom, and the electron gains up to 0.14 eV by exchange with itself."]}, "run_times": ["HSE06 single point, with a search for lower states, in our DFT code (54 atoms): 255 s on 8 vCPUs (AMD EPYC).", "HSE06 relaxation, with a search for lower states, in our DFT code (54 atoms): 146 s on 8 vCPUs (AMD EPYC).", "HSE06 band edges of the host in our DFT code (2 atoms): 5 s on 16 vCPUs (AMD EPYC).", "HSE06 relaxation, with a search for lower states, in our DFT code, 8 runs (54 atoms): 13 to 27 s each on one H200.", "DD-RSH-CAM single point, with a search for lower states, in our DFT code (54 atoms): 230 s on 8 vCPUs (AMD EPYC).", "DD-RSH-CAM relaxation, with a search for lower states, in our DFT code (54 atoms): 110 s on 8 vCPUs (AMD EPYC).", "DD-RSH-CAM band edges of the host in our DFT code (2 atoms): 8 s on 16 vCPUs (AMD EPYC).", "DD-RSH-CAM relaxation, with a search for lower states, in our DFT code, 8 runs (54 atoms): 20 to 47 s each on one H200.", "DD-RSH-CAM single point, with a search for lower states, in our DFT code (54 atoms): 13 s on one H200.", "HSE06 single point of a reference in our DFT code, 2 runs (1 atoms): 13 to 15 s each on 8 vCPUs (AMD EPYC).", "r²SCAN+rVV10 single point, with a search for lower states, in our DFT code, 3 runs (54 atoms): 44 to 142 s each on 8 vCPUs (AMD EPYC).", "r²SCAN+rVV10 single point of a reference in our DFT code, 2 runs (1 atoms): 3 to 4 s each on 8 vCPUs (AMD EPYC)."]}